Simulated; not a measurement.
{"formula": "Sr2CeIrO6", "space_group": "P2_1/c", "property": "band gap", "method": {"name": "HSE06, without phonons or spin–orbit coupling", "program": "The DFT code (and the DFT code for the ground state's spin–orbit coupling)", "known_error": "In our one test on a magnet of a 4d or 5d metal HSE06's gap was about 2 eV wider than the measured one, and in 44 magnetic insulators of 3d metals it missed by 0.7 eV on average."}, "notes": ["The least direct gap is taken within one spin.", "HSE06's band edges were sought on its k-mesh, at points where the ground state's bands lie at or near their edges, and where its own levels pointed to a narrower gap. So a place that symmetry doesn't fix is usually taken from those bands, and is only rough.", "HSE06 with spin–orbit coupling isn't set up here for magnets.", "Spin–orbit coupling, which is left out, may change this gap.", "An atomic sphere holds only a third to three quarters of a 4d or 5d ion's spin.", "Coordinates of k are in the reciprocal axes of the conventional cell.", "The remaining notes are on the crystal's structure and ground state.", "r²SCAN leaves the 4f electron of trivalent Ce at the Fermi level, which can make an insulator a metal. A partly filled 4f shell has several states in r²SCAN, and a calculation can end in one that is up to 0.1 eV per atom above the lowest.", "The ground state's two gaps alone don't show whether spin–orbit coupling has inverted the bands.", "Without a U, r²SCAN can turn an insulating oxide or halide with moments into a metal.", "The magnetic orders were compared without spin–orbit coupling, which is strong on Ir, and can change which is lowest.", "r²SCAN can give a metal moments that are too large, or that the real one lacks, and can choose the wrong order."], "caution": "Some of these results are doubtful; see the notes after them.", "values": {"band_gap_eV": 1.27, "gap_type": "indirect", "valence_top_at": "zone-boundary point k = (0.5, 0.5, −0.5)", "conduction_bottom_at": "near k = (0.5, 0.28, 0)", "least_direct_gap_eV": 1.33, "least_direct_gap_at": "near k = (0.5, 0.44, −0.08)", "band_gap_with_spin_orbit_eV": null, "sizes_of_the_largest_moments_within_atomic_spheres_μB": {"Ir": 0.52}}, "measured": ["Measured: band gap 0.3 eV (activation fit to high-temperature resistivity).", "Measured: ordered moment 0.5 μB (for Ir, 4 K, neutron powder diffraction)."], "structure": {"cell": {"a": 5.841, "b": 5.877, "c": 10.042, "beta": 124.99}, "sites": [["Sr", "4e", 0.2628, 0.0368, 0.7516], ["Ce", "2a", 0, 0, 0], ["Ir", "2d", 0.5, 0, 0.5], ["O", "4e", 0.1887, 0.0178, 0.266], ["O", "4e", 0.2668, 0.7066, 0.0411], ["O", "4e", 0.3438, 0.2293, 0.0418]], "relaxed_in": "r²SCAN", "starting_structure": "a measured one from the Crystallography Open Database"}, "ground_state": {"method": "r²SCAN", "program": "The DFT code, and the DFT code for spin–orbit coupling, in r²SCAN's locally collinear form", "energy_above_hull_meV_per_atom": 15, "band_gap_eV": 0.0, "band_gap_with_spin_orbit_eV": 0.22, "magnetic_order": "ferromagnetic", "kind_of_order_is_decided_in_this_method": false}, "notes_on_the_results": {"notes": ["Both edges belong to the minority spin.", "HSE06 can hold up moments and open a false gap in a compound of a 4d or 5d metal that is really a metal, as many ruthenates and molybdates are.", "The structure was relaxed as a metal's, since r²SCAN leaves it no gap.", "The remaining notes are on the crystal's structure and ground state.", "The magnetic order is undecided, since the lowest states are too close to rank with confidence.", "Spin–orbit coupling takes the ground state's largest spin moment from 0.49 to 0.12 μB.", "The run with the coupling has a gap of 0.22 eV, and the ground state has none without it, where one under 0.05 eV counts as none. With the coupling, single spins ended up to 55° from their starting order and axis, so its changes include that.", "With spin–orbit coupling, Ir's spin density can point many ways within each atom, and r²SCAN has no unique form for that. The run with it takes the locally collinear form, which follows the spin's direction at each point. The gap and Ir's spin can depend strongly on that choice, and on the code. The projected form, which is the DFT code's default and takes only the spin along one axis, tends to give narrower gaps, and the multicollinear form wider ones. None is known to be the most accurate."]}, "run_times": {"this_property": ["HSE06 single point with band energies, 3 runs (20 atoms, 60 k-points, spin-polarised): from 12 min (bands at 5 k-points) to 17 min (bands at 10 k-points) on 16 vCPUs (AMD EPYC), summing to 44 min."]}}